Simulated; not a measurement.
{"formula": "Zr2Pd9Ge", "space_group": "P4/mmm", "property": "electric field gradients and quadrupole couplings", "method": {"name": "r²SCAN", "program": "our DFT code", "known_error": "In our tests on 74 crystals, 83 quadrupole couplings of various elements lay typically 10% from the measured ones, and within 25% four times in five, though small ones can be far off."}, "notes": ["The gradients are for atoms at rest. Vzz is the tensor's principal value of largest size. A coupling is the size of eQVzz/h, for the isotope's tabulated quadrupole moment Q (Stone, IAEA, INDC(NDS)-0833, 2021). A site's number counts its element's sites in the structure's order."], "caution": "Some of these results are doubtful; see the notes after them.", "structure": {"cell": {"a": 3.973, "c": 11.852}, "sites": [["Zr", "2g", 0, 0, 0.3299], ["Pd", "1c", 0.5, 0.5, 0], ["Pd", "2e", 0, 0.5, 0.5], ["Pd", "2h", 0.5, 0.5, 0.3306], ["Pd", "4i", 0, 0.5, 0.1627], ["Ge", "1a", 0, 0, 0]], "relaxed_in": "r²SCAN", "starting_structure": "a guess, made by putting other elements into a known structure and scaling its cell"}, "values": {"sites": {"Zr": {"Vzz_1e21_V_per_m2": 0.39, "asymmetry": 0.0, "isotope": "91Zr", "quadrupole_coupling_size_MHz": 1.67, "highest_NQR_line_MHz": 0.501}, "Pd1": {"Vzz_1e21_V_per_m2": -9.54, "asymmetry": 0.0, "isotope": "105Pd", "quadrupole_coupling_size_MHz": 152, "highest_NQR_line_MHz": 45.7}, "Pd2": {"Vzz_1e21_V_per_m2": -8.93, "asymmetry": 0.2, "isotope": "105Pd", "quadrupole_coupling_size_MHz": 142, "highest_NQR_line_MHz": 42.4}, "Pd3": {"Vzz_1e21_V_per_m2": -9.66, "asymmetry": 0.0, "isotope": "105Pd", "quadrupole_coupling_size_MHz": 154, "highest_NQR_line_MHz": 46.2}, "Pd4": {"Vzz_1e21_V_per_m2": -10.0, "asymmetry": 0.25, "isotope": "105Pd", "quadrupole_coupling_size_MHz": 160, "highest_NQR_line_MHz": 47.4}, "Ge": {"Vzz_1e21_V_per_m2": 0.57, "asymmetry": 0.0, "Vzz_axis": "along c", "isotope": "73Ge", "quadrupole_coupling_size_MHz": 2.7, "highest_NQR_line_MHz": 0.45}}}, "ground_state": {"method": "r²SCAN", "program": "our DFT code", "energy_above_hull_meV_per_atom": 34, "magnetic_order": "none"}, "notes_on_the_results": {"notes": ["At Ge, a coarser mesh of k-points changes the gradient by 19%.", "By Löwdin's projections, Ge's p orbital along the axis of Vzz holds 0.88 electrons, and the two across it 0.88 each on average. These counts move charge from anions to cations, so they compare only between sites with like neighbours, and to about 0.03 electron. In our tests an imbalance of under 0.2 electron followed the gradient poorly.", "The gradient at Pd1, Pd2, Pd3 and Pd4 is what is left of large parts that cancel. In our repeats of gradients over 0.3 × 10²¹ V/m² that passed our other checks, our DFT code's and VASP's sizes differed by over a quarter at 3 of 36 sites of Pd and 12 of 55 of Pt.", "At Zr, Pd1, Pd2, Pd3 and Pd4, a coarser mesh of k-points may change the gradient by up to a quarter, or by 0.04 × 10²¹ V/m² where it is small."]}, "run_times": {"this_property": ["Our DFT code, r²SCAN single point with electric field gradients (12 atoms, 1,014 k-points): 30 s on 16 vCPUs (Intel Xeon).", "Our DFT code, r²SCAN single point with electric field gradients (12 atoms, 486 k-points): 45 s on 4 vCPUs (Intel Xeon).", "Our DFT code, r²SCAN single point (12 atoms, 486 k-points): 62 s on 4 vCPUs (Intel Xeon).", "Together these used 15 vCPU-minutes."]}}